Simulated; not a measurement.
{"formula": "RbAgZrSeS2", "space_group": "P2_1/m", "property": "Bader charges", "method": {"name": "r²SCAN+rVV10, with Bader's analysis of the density", "program": "our DFT code", "known_error": "In our tests on over 100 crystals, our DFT code's and VASP's mean charges of an element differed by 0.01 e in the median, and by about 0.3 e at most, in perchlorates, where our DFT code's match a calculation with all the electrons."}, "notes": ["Sites are numbered by element in the order of the structure's list, and are given only where an element's atoms differ by 0.05 e or more.", "A Bader charge is not an oxidation state: in a salt it's usually smaller, and in an alloy it also counts how the atoms share the space.", "Our own script averages the atoms' charges, and gives any maximum of the density on a bond between two like atoms of a non-metal or metalloid to those atoms.", "The remaining notes are on the crystal's structure and ground state.", "r²SCAN+rVV10 puts Cu's and Ag's filled d levels too high, so such a compound's gap is typically 0.6 to 1.1 eV too narrow, and can close."], "structure": {"cell": {"a": 8.431, "b": 3.875, "c": 9.784, "beta": 110.69}, "sites": [["Rb", "2e", 0.235, 0.25, 0.2583], ["Ag", "2e", 0.0718, 0.25, 0.6066], ["Zr", "2e", 0.6836, 0.25, 0.1522], ["Se", "2e", 0.7297, 0.25, 0.4353], ["S", "2e", 0.1223, 0.25, 0.8734], ["S", "2e", 0.5347, 0.25, 0.8693]], "relaxed_in": "r²SCAN+rVV10", "starting_structure": "a calculated one from the Open Quantum Materials Database"}, "values": {"mean_charges_e": {"Rb": 0.82, "Ag": 0.2, "Zr": 2.15, "Se": -0.85, "S": -1.16}, "charges_of_unlike_sites_e": {"S1": -1.12, "S2": -1.21}, "mean_basin_volumes_Å3": {"Rb": 26.8, "Ag": 19.0, "Zr": 12.8, "Se": 33.0, "S": 29.0}}, "ground_state": {"method": "r²SCAN+rVV10", "program": "our DFT code", "energy_above_hull_meV_per_atom": 0, "magnetic_order": "none"}, "run_times": {"this_property": ["Our DFT code, r²SCAN+rVV10 single point with Bader charges (12 atoms, 140 k-points): 13 s on 16 vCPUs (Intel Xeon)."]}}